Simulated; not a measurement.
{"title": "Selective deposition: binding and first reactions of Al(iBu)₃ [triisobutylaluminium] on methylated amorphous SiO₂ (a model of SiOCH), with 2.8 Si–CH₃ and 1.4 OH per nm²", "notation": "A star marks what is bound to the surface. iBu is isobutyl.", "series": [{"series": "Selective deposition: Al(iBu)₃ [triisobutylaluminium] on each surface", "what_changes": "the surface"}, {"series": "Selective deposition: each precursor on methylated amorphous SiO₂ (a model of SiOCH), with 2.8 Si–CH₃ and 1.4 OH per nm²", "what_changes": "the precursor"}], "method": {"slab": "The slab was cut from a glass that the learned potential PET-MAD-S 1.6 quenched from the melt, and that r²SCAN+rVV10 relaxed to zero stress. Its lower part is held, and the cut bonds there are capped with H or OH. That potential chose which silanols to condense, and CH₃ then took the place of four of the six OH that were left. One OH lies in the open, and the other is sheltered, on a Si that also bears a CH₃. r²SCAN+rVV10 relaxed that, and found none of a learned potential's annealed forms lower. For this record DFT relaxed all but the 34 held atoms of the slab's 109 (Si₂₉C₄H₂₀O₅₆), in a periodic cell of 12.05 by 12.04 Å at 91° (1.45 nm²) that is 35 Å high.", "dft": "Plane-wave PAW DFT, with a cutoff of 540 eV (around which the plane waves fade out), the Γ point alone, Gaussian smearing of 0.01 eV and a dipole correction. Each gas is one molecule in a box, at the same cutoff. Structures were converged on r²SCAN+rVV10's own forces, to 0.03 eV/Å unless a doubt says otherwise, by our optimiser, in which a learned potential only chooses the next point. Each energy is then a single point with a search for lower electronic states, magnetic ones included. The values in HSE06-D3(BJ), optB88-vdW, rev-vdW-DF2 and ωB97M-V are such single points on r²SCAN+rVV10's structures, and not those methods' own minima or saddles.", "search_for_poses": "Poses of the whole molecule were proposed by the learned potential PET-MAD-S 1.6.0 and another learned potential, from 240 starts and by brief heating. DFT relaxed 7 of the lowest. The bound state is the lowest that stayed whole, of those and of the reactions' own starts, and a lower one may exist.", "search_for_reactions": "The sorts of reaction were chosen by rule, from the molecule's groups and the face's sites. Each was searched with the potential PET-MAD (PET-MAD-S 1.6, learned from r²SCAN without spin), with D3(BJ) added, from many docked starts at a few sites of each kind and from the lowest poses, by climbing from half-made bonds and by driving them. A second search with a learned potential proposed further paths. DFT followed the likeliest paths of the likeliest sorts, going by their tops and by how firmly their products are held. A product is its own path's, and a lower one may lie at another site. A saddle has a negative curvature in DFT, and was followed down on both sides. No barrier was searched for between the gas, the bound state and a path's own start. A lower path, or another reaction altogether, may exist.", "warnings": "The optimiser's points go through the program's interface for dynamics, which can warn of a trajectory's energy whenever the search jumps to an unrelated structure. A real change of electronic state at a given structure shows against its single point, and is then listed as a doubt.", "states": "All of these are r²SCAN+rVV10's, unless a key names another method. An atom's number is its place in the cell, and a bonded neighbour is any atom within about 1.3 times the sum of the covalent radii, which at a saddle can be a mere contact. Energies count from the surface before the step, with any arriving gas far away. An imaginary wavenumber is from DFT's curvature along a direction that the optimiser's model gave, so its size is a lower limit. A slab's gap and edges are those of the whole thin slab at its k-points, surface states and underside included, so they aren't the material's own. Where a molecule has no bound empty level, its LUMO is a state of its box. The dipole is the whole cell's, and is positive where its positive end is on top. Lists of vibrations hold the other atoms still, and so can give a smaller imaginary one. Positions are those of the molecule and the atoms that hold it, with the vacuum along +z."}, "known_errors": ["This method's transition states missed our check against measurements: r²SCAN+rVV10 put 18 of 19, mostly of small molecules on silicon and metals, lower against the gas than experiments do, and was off by 0.38 eV on average (76% of their mean size, or 3.7 decades in a rate at 250 °C), and rev-vdW-DF2 by 0.30 eV (59%). A second check judged r²SCAN+rVV10's mean errors by pass marks that we fixed beforehand. Its measurements are mostly of small molecules, and its desorptions mostly of weakly bound ones, near 200 K. The 55 free-energy barriers to desorption from metals were 22% off, mostly too high, which passes, but is no better than guessing one value for all (rev-vdW-DF2 was 30% off, mostly too low, and misses). Without Au and Ag r²SCAN+rVV10's error is 32%, which would miss. The 31 on bare oxides and graphite were 18% off, which passes (rev-vdW-DF2 was 29% off, and misses). The 20 prefactors of desorption were 1.5 decades off, mostly too high, which only just passes, but is no better than guessing one value for all. The 16 free-energy barriers to a first reaction on metals were 26% off, mostly too low, which misses (rev-vdW-DF2 was 26% off, mostly too low, and misses). The 14 free-energy barriers to a layer's decomposition on metals were 51% off, mostly too high, which misses, and is no better than guessing one value for all (rev-vdW-DF2 was 50% off, and misses). The worst was four times too high, in a perfect layer that left its fragments no free site, and 3 more layers gave no value. The 10 chances that a precursor reacts at a collision were 4.2 decades off, too high in 8, which misses, and is no better than guessing one value for all (rev-vdW-DF2 was 4.0 decades off, too high in 8, and misses). About half of those references are our estimates from the dose that saturates a face, whereas the calculation is for its best site. The 12 chances that H₂ or CH₄ reacts at a collision with a metal were 1.6 decades off, too high in 12, which passes (rev-vdW-DF2 was 1.0 decades off, too high in 10, and passes). The 43 full layers' densities were 27% off, which misses. On metals the outcome was right for 42 of 43 molecules that react on heating, and 18 of 27 that leave whole, which misses. Another 5 of its slowest cases hadn't ended. No rate was checked for a precursor of Mo, Ru or Hf, on a native oxide, or for any precursor on a layer.", "In r²SCAN+rVV10, 39 bound states moved by 0.02 eV on average (1% of the binding), and by 0.2 eV at most. The tops of 34 fastest reactions moved by 0.11 eV (11% of the barrier): four were lower by 0.1 to 0.5 eV, and three were higher, the worst by 0.8 and 1.2 eV. Once a slower reaction's top fell by 0.5 eV, which made it the fastest. Both searches share their potentials and their rules for sites, so they can miss the same path.", "Outside the rates, energies are electronic ones, extrapolated to no smearing, with no zero-point, thermal or entropy terms and no spin–orbit coupling. They hold for this slab and coverage, and the slab's size wasn't varied for this case.", "The face is one ideal slab, without steps, defects or impurities other than any that its description names, and it carries one such molecule in each cell.", "These are calculated steps on ideal slabs, and no forecast of whether or where a film grows, even where the methods agree. A rule that we built on such steps called 22 of 50 published cases of selective deposition rightly (44%), where always saying “no selectivity” gets 25.", "The SiOCH slab may not be in its lowest form. "], "doubts": ["This is one patch of 1.5 nm² of one glass, whose sites differ from each other and from other patches'. It has strained small rings, and hollows about 5 Å deep. Its methyls are all on top, where a real low-k film also has them inside, and often pores.", "Some of these results are doubtful; see the notes after them."], "binding": {"value": {"quantity": "adsorption energy, which is negative where it binds. With its sign turned it's the barrier to desorption, if none lies in the way of adsorption", "eV": {"r²SCAN+rVV10": -1.3, "HSE06-D3(BJ)": -1.4, "optB88-vdW": -1.57, "rev-vdW-DF2": -1.16, "ωB97M-V": -1.39}, "agreement": "The slab's 5 methods with dispersion agree on the sign, and span 0.41 eV, or 32% of r²SCAN+rVV10's value."}, "relaxed_poses_above_the_lowest_in_r²SCAN+rVV10_eV": "0.00, 0.01, 0.06, 0.06, 0.09, 0.26, 0.51. These are the relaxations' own energies, before any search for a lower magnetic state.", "held_by": "1 bond between its Al and the face's O", "shortest_distances_Å": {"its Al to the face's O": 2.02}, "states": {"the surface alone": {"bonded_neighbours_Å": {"O106": "H107 0.96, Si71 1.62", "H107": "O106 0.96"}, "bader_charges_e": {"O106": -1.43, "H107": 0.61}, "gap_eV": {"r²SCAN+rVV10": 6.29, "HSE06-D3(BJ)": 7.33}, "band_edges_from_the_vacuum_eV": {"r²SCAN+rVV10": {"highest_filled": -7.73, "lowest_empty": -1.43}, "HSE06-D3(BJ)": {"highest_filled": -8.57, "lowest_empty": -1.24}}, "dipole_e_Å": -0.13}, "the free molecule": {"bonded_neighbours_Å": {"Al110": "C127 1.96, C114 1.97, C140 1.97"}, "bader_charges_e": {"Al110": 2.32}, "homo_lumo_gap_eV": {"r²SCAN+rVV10": 5.08, "HSE06-D3(BJ)": 5.8}}, "the bound molecule": {"bonded_neighbours_Å": {"O106": "H107 0.97, Si71 1.66, Al110 2.02", "H107": "O106 0.97", "Al110": "C127 1.98, C114 1.98, C140 2.00, O106 2.02"}, "bader_charges_e": {"O106": -1.51, "H107": 0.63, "Al110": 2.39, "sum over the atoms from the gas": 0.04}, "gap_eV": {"r²SCAN+rVV10": 3.49, "HSE06-D3(BJ)": 4.31}, "dipole_e_Å": -0.68}}, "vibrations": {"method": "r²SCAN+rVV10, harmonic, with imaginary wavenumbers written as negative", "moving_atoms": "C12H28AlO", "zero_point_energy_less_the_reactants_eV": 0.06, "wavenumbers_per_cm": [3676, 3100, 3095, 3080, 3079, 3078, 3077, 3076, 3068, 3067, 3063, 3058, 3049, 3011, 3008, 3005, 3003, 2998, 2998, 2990, 2989, 2972, 2970, 2964, 2961, 2943, 2931, 2863, 1504, 1496, 1494, 1493, 1493, 1492, 1482, 1481, 1477, 1471, 1469, 1466, 1439, 1438, 1425, 1403, 1398, 1393, 1382, 1377, 1372, 1358, 1350, 1342, 1336, 1334, 1326, 1228, 1224, 1222, 1201, 1194, 1192, 1176, 1175, 1174, 1083, 1074, 1073, 1048, 1030, 1016, 1012, 962, 959, 958, 953, 953, 951, 924, 918, 915, 826, 822, 821, 722, 700, 681, 634, 630, 609, 576, 445, 435, 417, 414, 397, 391, 373, 354, 348, 320, 308, 289, 277, 266, 252, 247, 245, 238, 205, 198, 191, 173, 134, 115, 95, 92, 88, 72, 68, 67, 65, 48, 42, 37, 32, 23]}, "positions_Å": "Si71 10.27 0.74 14.46; O106 11.27 0.91 15.77; H107 12.22 0.88 15.58; Al110 11.17 1.01 17.78; C111 12.32 -2.27 18.19; C112 10.91 -2.05 17.64; C113 10.04 -3.26 17.97; C114 10.31 -0.74 18.15; H115 12.73 -3.23 17.87; H116 13.01 -1.49 17.87; H117 12.30 -2.26 19.29; H118 10.99 -2.00 16.54; H119 9.04 -3.15 17.55; H120 9.93 -3.35 19.06; H121 10.47 -4.19 17.60; H122 10.17 -0.82 19.24; H123 9.28 -0.65 17.77; C124 10.69 2.90 20.55; C125 10.54 3.58 19.19; C126 9.62 4.80 19.31; C127 10.03 2.58 18.14; H128 11.40 2.07 20.50; H129 11.05 3.59 21.31; H130 9.73 2.49 20.88; H131 11.53 3.93 18.88; H132 9.99 5.53 20.03; H133 9.52 5.31 18.34; H134 8.62 4.49 19.62; H135 9.86 3.12 17.19; H136 9.03 2.25 18.45; C137 14.29 2.13 15.96; C138 14.16 0.97 16.96; C139 15.55 0.66 17.53; C140 13.14 1.27 18.07; H141 14.99 1.89 15.15; H142 13.34 2.44 15.51; H143 14.68 3.01 16.49; H144 13.86 0.06 16.39; H145 15.51 -0.22 18.17; H146 16.29 0.49 16.75; H147 15.88 1.50 18.15; H148 13.39 0.64 18.94; H149 13.32 2.30 18.41"}, "reactions": [{"sort": "exchange of its iBu with the face's O–H", "equation": "O–H* + Al(iBu)₃ → O–Al(iBu)₂* + isobutane", "reacting_bonds": {"where_the_path's_search_began": "at an OH bonded to one Si, with that group's own hydrogen", "bonds_to_form": ["H107–C114", "Al110–O106"], "bonds_to_break": ["O106–H107", "Al110–C114"]}, "outcome": "One saddle was found on the path.", "values": [{"quantity": "barrier, from the bound molecule to the highest saddle", "eV": {"r²SCAN+rVV10": 0.3, "HSE06-D3(BJ)": 0.29, "optB88-vdW": 0.32, "rev-vdW-DF2": 0.27, "ωB97M-V": 0.45}, "agreement": "The slab's 5 methods with dispersion span 0.18 eV, or 60% of r²SCAN+rVV10's value."}, {"quantity": "energy of the highest saddle, from the reactants apart", "eV": {"r²SCAN+rVV10": -1.0, "HSE06-D3(BJ)": -1.11, "optB88-vdW": -1.25, "rev-vdW-DF2": -0.89, "ωB97M-V": -0.95}, "agreement": "The slab's 5 methods with dispersion agree on the sign, and span 0.36 eV, or 36% of r²SCAN+rVV10's value."}, {"quantity": "reaction energy with all the products on the surface, from the reactants apart", "eV": {"r²SCAN+rVV10": -2.76, "HSE06-D3(BJ)": -2.85, "optB88-vdW": -3.05, "rev-vdW-DF2": -2.6, "ωB97M-V": -2.85}, "agreement": "The slab's 5 methods with dispersion agree on the sign, and span 0.45 eV, or 16% of r²SCAN+rVV10's value."}, {"quantity": "reaction energy with the by-product in the gas, from the reactants apart", "eV": {"r²SCAN+rVV10": -2.38, "HSE06-D3(BJ)": -2.43, "optB88-vdW": -2.54, "rev-vdW-DF2": -2.27, "ωB97M-V": -2.42}, "agreement": "The slab's 5 methods with dispersion agree on the sign, and span 0.27 eV, or 11% of r²SCAN+rVV10's value."}, {"quantity": "desorption energy of the by-product, which includes the surface's relaxation afterwards, with no barrier searched for", "eV": {"r²SCAN+rVV10": 0.38, "HSE06-D3(BJ)": 0.42, "optB88-vdW": 0.51, "rev-vdW-DF2": 0.33, "ωB97M-V": 0.43}, "agreement": "The slab's 5 methods with dispersion agree on the sign, and span 0.18 eV, or 47% of r²SCAN+rVV10's value."}], "states": [{"state": "the path's start", "is": "a minimum", "energy_eV": -1.24, "lengths_Å": {"H107–C114": 2.47, "Al110–O106": 2.01, "O106–H107": 0.97, "Al110–C114": 2.0}, "bonded_neighbours_Å": {"O106": "H107 0.97, Si71 1.66, Al110 2.01", "H107": "O106 0.97", "Al110": "C140 1.98, C127 1.98, C114 2.00, O106 2.01", "C114": "H123 1.10, H122 1.11, C112 1.54, Al110 2.00"}, "bader_charges_e": {"O106": -1.51, "H107": 0.63, "Al110": 2.39, "C114": -0.67, "sum over the atoms from the gas": 0.05}, "gap_eV": {"r²SCAN+rVV10": 3.77, "HSE06-D3(BJ)": 4.58}, "dipole_e_Å": -0.48}, {"state": "the saddle", "is": "a saddle", "energy_eV": -1.0, "lengths_Å": {"H107–C114": 1.6, "Al110–O106": 1.91, "O106–H107": 1.11, "Al110–C114": 2.09}, "angles_deg": {"O106–H107–C114": 151, "Al110–C114–H107": 58, "H107–O106–Al110": 69, "C114–Al110–O106": 82}, "imaginary_wavenumber_per_cm": 790, "bonded_neighbours_Å": {"O106": "H107 1.11, Si71 1.62, Al110 1.91", "H107": "O106 1.11, Al110 1.84", "Al110": "H107 1.84, O106 1.91, C140 1.97, C127 1.97, C114 2.09", "C114": "H122 1.10, H123 1.10, C112 1.54, Al110 2.09"}, "bader_charges_e": {"O106": -1.57, "H107": 0.54, "Al110": 2.4, "C114": -0.66}, "gap_eV": {"r²SCAN+rVV10": 4.24, "HSE06-D3(BJ)": 5.05}, "dipole_e_Å": -0.26}, {"state": "the path's end", "is": "a minimum", "energy_eV": -2.76, "lengths_Å": {"H107–C114": 1.09, "Al110–O106": 1.71, "O106–H107": 2.62, "Al110–C114": 3.09}, "bonded_neighbours_Å": {"O106": "Si71 1.58, Al110 1.71", "H107": "C114 1.09", "Al110": "O106 1.71, C140 1.95, C127 1.96", "C114": "H107 1.09, H122 1.09, H123 1.10, C112 1.53"}, "bader_charges_e": {"O106": -1.7, "H107": 0.0, "Al110": 2.39, "C114": 0.02}, "gap_eV": {"r²SCAN+rVV10": 4.7, "HSE06-D3(BJ)": 5.51}, "dipole_e_Å": -0.03}, {"state": "the surface after the step", "is": "a minimum", "lengths_Å": {"Al110–O106": 1.71}, "bonded_neighbours_Å": {"O106": "Si71 1.59, Al110 1.71", "Al110": "O106 1.71, C140 1.95, C127 1.96"}, "bader_charges_e": {"O106": -1.7, "Al110": 2.39}, "gap_eV": {"r²SCAN+rVV10": 4.75, "HSE06-D3(BJ)": 5.55}, "band_edges_from_the_vacuum_eV": {"r²SCAN+rVV10": {"highest_filled": -6.02, "lowest_empty": -1.27}, "HSE06-D3(BJ)": {"highest_filled": -6.6, "lowest_empty": -1.05}}, "dipole_e_Å": 0.0}, {"state": "the leaving gas", "is": "a molecule of C₄H₁₀", "lengths_Å": {"H107–C114": 1.09}, "bonded_neighbours_Å": {"H107": "C114 1.09", "C114": "H123 1.09, H122 1.09, H107 1.09, C112 1.53"}, "bader_charges_e": {"H107": -0.02, "C114": 0.04}, "homo_lumo_gap_eV": {"r²SCAN+rVV10": 7.76, "HSE06-D3(BJ)": 8.14}}], "vibrations_at_its_top": {"method": "r²SCAN+rVV10, harmonic, with imaginary wavenumbers written as negative", "moving_atoms": "C12H28AlO", "zero_point_energy_less_the_reactants_eV": -0.05, "wavenumbers_per_cm": [3083, 3079, 3078, 3078, 3075, 3074, 3073, 3071, 3069, 3063, 3063, 3062, 3001, 3001, 2999, 2995, 2994, 2992, 2990, 2989, 2987, 2969, 2967, 2956, 2951, 2948, 2937, 2059, 1502, 1498, 1497, 1496, 1492, 1491, 1486, 1483, 1481, 1479, 1474, 1468, 1430, 1427, 1409, 1401, 1398, 1397, 1380, 1379, 1376, 1352, 1349, 1345, 1344, 1342, 1336, 1227, 1226, 1222, 1211, 1197, 1193, 1181, 1179, 1175, 1111, 1082, 1071, 1050, 1027, 1015, 965, 962, 961, 959, 958, 954, 929, 917, 917, 914, 903, 829, 825, 812, 755, 691, 680, 611, 604, 562, 448, 427, 415, 411, 389, 380, 379, 349, 340, 322, 304, 291, 276, 267, 261, 252, 248, 236, 213, 183, 175, 128, 123, 101, 90, 72, 68, 55, 54, 49, 35, 30, 26, 21, 13, -762]}, "positions_Å": {"the saddle": "Si71 10.30 0.63 14.44; O106 11.20 0.74 15.79; H107 11.69 -0.10 16.31; Al110 12.43 1.39 17.10; C111 10.40 -1.72 17.81; C112 11.76 -1.42 18.44; C113 12.42 -2.71 18.92; C114 12.67 -0.66 17.45; H115 9.78 -2.31 18.50; H116 9.85 -0.81 17.57; H117 10.52 -2.31 16.90; H118 11.60 -0.77 19.31; H119 13.39 -2.51 19.38; H120 12.59 -3.38 18.07; H121 11.80 -3.23 19.65; H122 12.96 -1.36 16.64; H123 13.64 -0.47 17.92; C124 12.98 2.43 20.36; C125 12.04 3.24 19.46; C126 11.04 4.02 20.31; C127 11.35 2.34 18.44; H128 13.75 1.92 19.78; H129 13.48 3.06 21.09; H130 12.41 1.67 20.90; H131 12.65 3.98 18.92; H132 11.53 4.68 21.02; H133 10.37 4.62 19.69; H134 10.41 3.32 20.88; H135 10.63 2.93 17.86; H136 10.73 1.60 18.98; C137 15.90 2.10 17.56; C138 14.96 3.01 16.77; C139 15.77 3.87 15.80; C140 13.89 2.19 16.04; H141 16.63 2.67 18.14; H142 15.34 1.46 18.26; H143 16.44 1.43 16.88; H144 14.47 3.69 17.48; H145 15.13 4.54 15.22; H146 16.50 4.49 16.33; H147 16.31 3.24 15.08; H148 13.39 2.82 15.29; H149 14.39 1.40 15.45", "the surface after the step": "Si71 10.33 0.67 14.50; O106 11.17 0.83 15.84; Al110 12.36 1.64 16.77; C124 13.16 0.09 19.59; C125 12.86 1.59 19.70; C126 12.36 1.92 21.10; C127 11.86 2.02 18.62; H128 13.59 -0.17 18.61; H129 13.88 -0.23 20.35; H130 12.25 -0.49 19.72; H131 13.80 2.14 19.55; H132 13.08 1.64 21.87; H133 12.15 2.99 21.20; H134 11.42 1.39 21.31; H135 11.66 3.10 18.72; H136 10.90 1.53 18.81; C137 15.88 2.07 17.43; C138 14.98 3.01 16.64; C139 15.81 3.93 15.75; C140 13.96 2.20 15.81; H141 16.56 2.63 18.09; H142 15.31 1.39 18.06; H143 16.49 1.47 16.75; H144 14.44 3.64 17.35; H145 15.19 4.62 15.18; H146 16.50 4.53 16.35; H147 16.40 3.35 15.03; H148 13.58 2.81 14.98; H149 14.48 1.36 15.32"}}], "rates": {"about": "Rates are by transition-state theory, from each named method's energies on r²SCAN+rVV10's structures, with a value for each temperature. The spread is the range of the methods' logarithms. rev-vdW-DF2 and optB88-vdW are close kin, so their agreement shows little. Gases are ideal, with their translation, rigid rotation, symmetry number and spin. Calculated vibrations are r²SCAN+rVV10's harmonic ones, of the whole molecule and of the surface's light atoms that it engages. A small imaginary one counts as real, and any under 50 cm⁻¹ is raised to that. Every site is taken to cover 0.2 nm², to match the calculated one, to ignore its neighbours and to trap each molecule that strikes it while it's empty. Desorption follows from that by detailed balance. “At once” marks a constant over kT/h, about 10¹³ s⁻¹, where this theory fails and no spread is given. A reaction's rate is how fast an unreacted site is converted for good, if that were its only reaction. A product can fall back until its by-product leaves, or until a further step uses it up, which is assumed to take a second. Only the time that a site spends unreacted is counted, so a rate can exceed that step's. The rate includes the wait for a molecule, so it can't exceed the collisions, and methods that all reach that limit may still differ on the barrier. Tunnelling, other conformers and a weakly bound molecule's free gliding are left out, so the spread isn't the whole error. These are single steps on an ideal face, and not rates of growth.", "celsius": [150, 250, 350, 450], "gas_pressure_Pa": 10, "log10_collisions_with_a_site_per_second": [4.3, 4.2, 4.2, 4.1], "the_whole_molecule": {"vibrations": "calculated", "entropy_of_adsorption_J_per_mol_K_at_250_C_and_1_bar": -230, "desorption": {"log10_prefactor_per_second_at_250_C": 20.0, "arrhenius_activation_energy_eV_at_250_C": {"r²SCAN+rVV10": 1.2, "rev-vdW-DF2": 1.05, "optB88-vdW": 1.46, "HSE06-D3(BJ)": 1.29, "ωB97M-V": 1.29}, "log10_rate_constant_per_second": {"r²SCAN+rVV10": [5.7, 8.5, 10.3, 11.6], "rev-vdW-DF2": [7.4, 9.9, 11.5, 12.6], "optB88-vdW": [2.5, 5.9, 8.1, 9.7], "HSE06-D3(BJ)": [4.6, 7.5, 9.5, 10.9], "ωB97M-V": [4.6, 7.6, 9.6, 11.0], "spread": [4.9, 4.0, 3.4, 2.9]}}, "log10_share_of_sites_taken_if_it_did_not_react": {"r²SCAN+rVV10": [-1.5, -4.3, -6.1, -7.5], "rev-vdW-DF2": [-3.2, -5.6, -7.3, -8.5], "optB88-vdW": [0.0, -1.7, -4.0, -5.6], "HSE06-D3(BJ)": [-0.5, -3.3, -5.3, -6.8], "ωB97M-V": [-0.5, -3.4, -5.4, -6.8], "spread": [3.2, 3.9, 3.3, 2.9]}}, "reactions": [{"equation": "O–H* + Al(iBu)₃ → O–Al(iBu)₂* + isobutane", "vibrations": "calculated", "over_its_transition_state_from_the_bound_molecule": {"log10_prefactor_per_second_at_250_C": 13.1, "arrhenius_activation_energy_eV_at_250_C": {"r²SCAN+rVV10": 0.22, "rev-vdW-DF2": 0.18, "optB88-vdW": 0.23, "HSE06-D3(BJ)": 0.2, "ωB97M-V": 0.36}, "log10_rate_constant_per_second": {"r²SCAN+rVV10": [10.5, 11.0, 11.3, 11.6], "rev-vdW-DF2": [10.9, 11.3, 11.6, 11.8], "optB88-vdW": [10.4, 10.9, 11.2, 11.5], "HSE06-D3(BJ)": [10.7, 11.2, 11.5, 11.7], "ωB97M-V": [8.8, 9.6, 10.2, 10.6], "spread": [2.1, 1.7, 1.4, 1.2]}}, "log10_reverse_rate_constant_per_second": {"r²SCAN+rVV10": [-7.5, -3.8, -1.3, 0.6], "rev-vdW-DF2": [-6.9, -3.3, -0.9, 0.9], "optB88-vdW": [-7.9, -4.2, -1.6, 0.3], "HSE06-D3(BJ)": [-7.2, -3.5, -1.0, 0.8], "ωB97M-V": [-9.2, -5.2, -2.4, -0.4], "spread": [2.3, 1.9, 1.5, 1.3]}, "desorption_of_its_by_product": {"log10_prefactor_per_second_at_250_C": 15.5, "arrhenius_activation_energy_eV_at_250_C": {"r²SCAN+rVV10": 0.28, "optB88-vdW": 0.41, "HSE06-D3(BJ)": 0.31, "ωB97M-V": 0.33}, "log10_rate_constant_per_second": {"r²SCAN+rVV10": [12.2, 12.8, "at once", "at once"], "rev-vdW-DF2": [12.7, "at once", "at once", "at once"], "optB88-vdW": [10.6, 11.5, 12.2, 12.6], "HSE06-D3(BJ)": [11.8, 12.5, 13.0, "at once"], "ωB97M-V": [11.6, 12.3, 12.8, 13.2], "spread": [2.1, null, null, null]}}, "log10_chance_that_a_colliding_molecule_reacts_before_it_leaves": {"r²SCAN+rVV10": [0.0, 0.0, 0.0, -0.3], "rev-vdW-DF2": [0.0, 0.0, -0.2, -0.9], "optB88-vdW": [0.0, 0.0, 0.0, 0.0], "HSE06-D3(BJ)": [0.0, 0.0, 0.0, -0.1], "ωB97M-V": [0.0, 0.0, -0.1, -0.5], "spread": [0.0, 0.0, 0.2, 0.9]}, "log10_rate_per_site_per_second": {"r²SCAN+rVV10": [4.3, 4.2, 4.1, 3.8], "rev-vdW-DF2": [4.3, 4.2, 3.9, 3.3], "optB88-vdW": [4.3, 4.2, 4.2, 4.1], "HSE06-D3(BJ)": [4.3, 4.2, 4.2, 4.1], "ωB97M-V": [4.3, 4.2, 4.1, 3.6], "spread": [0.0, 0.0, 0.3, 0.8]}}]}, "notes_on_the_results": {"doubts": ["The bound molecule comes within 2.8 Å of its periodic image, so its energy includes that contact."]}, "run_times": ["placing of the adsorbate's starts, by geometry alone: 9 s on 4 vCPUs (AMD EPYC).", "relaxations with a learned potential, and not DFT, 2 runs (149 atoms): 2 to 60 s each on one shared H100.", "anneals by molecular dynamics, and relaxations with a learned potential, and not DFT, 2 runs (135 to 149 atoms): 41 to 44 s each on one shared H100.", "search for poses with the learned potential PET-MAD-S 1.6.0 and D3 (149 atoms): 2,566 s on 16 vCPUs (AMD EPYC).", "r²SCAN+rVV10 relaxation, with the learned potential PET-MAD choosing the steps, 13 runs (109 to 149 atoms): 38 to 354 s each on 16 vCPUs (AMD EPYC, Intel Xeon).", "r²SCAN+rVV10 single point, with a search for lower electronic states, 11 runs (109 to 149 atoms): 52 to 282 s each on 16 vCPUs (AMD EPYC, Intel Xeon).", "r²SCAN+rVV10 relaxation of a molecule in the DFT code, with the learned potential PET-MAD choosing the steps (40 atoms): 52 s on 16 vCPUs (AMD EPYC).", "r²SCAN+rVV10 single point of a molecule in the DFT code, with a search for lower electronic states (40 atoms): 102 s on 16 vCPUs (Intel Xeon).", "search for the step's paths with the learned potential PET-MAD and D3(BJ) (149 atoms): 3,643 s on 16 vCPUs (AMD EPYC).", "first guesses at the step's saddles with the learned potential PET-MAD and D3(BJ) (149 atoms): 686 s on 16 vCPUs (AMD EPYC).", "searches for saddles and their ends with a learned potential, and not DFT, 3 runs (149 atoms): 34 to 196 s each on one shared H100.", "turning groups about their bonds, with no energies: 4 s on 4 vCPUs (AMD EPYC).", "checks of the proposed structures with the learned potential PET-MAD and D3(BJ) (149 atoms): 609 s on 8 vCPUs (AMD EPYC).", "r²SCAN+rVV10 search for saddles and their ends in the DFT code, with the learned potential PET-MAD choosing the steps (149 atoms): 2,444 s on 32 vCPUs (Intel Xeon).", "r²SCAN+rVV10 relaxation of a molecule in the DFT code, with the learned potential PET-MAD choosing the steps (14 atoms): 89 s on 8 vCPUs (Intel Xeon).", "r²SCAN+rVV10 single point of a molecule in the DFT code, with a search for lower electronic states (14 atoms): 97 s on 8 vCPUs (Intel Xeon).", "rev-vdW-DF2 single point of a molecule in the DFT code, with a search for lower electronic states (40 atoms): 29 s on 16 vCPUs (AMD EPYC).", "optB88-vdW single point of a molecule in the DFT code, with a search for lower electronic states (40 atoms): 38 s on 16 vCPUs (AMD EPYC).", "HSE06-D3(BJ) single point of a molecule in the DFT code, with a search for lower electronic states (40 atoms): 51 s on 16 vCPUs (AMD EPYC).", "ωB97M-V single point of a molecule in the DFT code, with a search for lower electronic states (40 atoms): 415 s on 16 vCPUs (Intel Xeon).", "rev-vdW-DF2 single point of a molecule in the DFT code, with a search for lower electronic states (14 atoms): 85 s on 8 vCPUs (Intel Xeon).", "optB88-vdW single point of a molecule in the DFT code, with a search for lower electronic states (14 atoms): 53 s on 8 vCPUs (Intel Xeon).", "HSE06-D3(BJ) single point of a molecule in the DFT code, with a search for lower electronic states (14 atoms): 65 s on 8 vCPUs (Intel Xeon).", "ωB97M-V single point of a molecule in the DFT code, with a search for lower electronic states (14 atoms): 169 s on 8 vCPUs (Intel Xeon).", "rev-vdW-DF2 single point, with a search for lower electronic states, 2 runs (109 to 149 atoms): 49 to 56 s each on 16 vCPUs (AMD EPYC).", "optB88-vdW single point, with a search for lower electronic states, 2 runs (109 to 149 atoms): 37 to 52 s each on 16 vCPUs (AMD EPYC).", "HSE06-D3(BJ) single point, with a search for lower electronic states (109 atoms): 16 s on one H200.", "ωB97M-V single point, with a search for lower electronic states (109 atoms): 30 s on one H200.", "rev-vdW-DF2 single points on 4 structures in the DFT code, with a search for lower electronic states (149 atoms): 560 s on 16 vCPUs (Intel Xeon).", "optB88-vdW single points on 4 structures in the DFT code, with a search for lower electronic states (149 atoms): 580 s on 16 vCPUs (Intel Xeon).", "HSE06-D3(BJ) single points on 4 structures in the DFT code, with a search for lower electronic states (149 atoms): 2,102 s on 16 vCPUs (Intel Xeon).", "ωB97M-V single points on 4 structures in the DFT code, with a search for lower electronic states (149 atoms): 3,809 s on 16 vCPUs (Intel Xeon).", "r²SCAN+rVV10 force constants by finite differences in the DFT code, 13 runs (40 to 149 atoms): 116 to 6,667 s each on 16 vCPUs (AMD EPYC, Intel Xeon).", "HSE06-D3(BJ) single point, with a search for lower electronic states (149 atoms): 344 s on 16 vCPUs (AMD EPYC).", "ωB97M-V single point, with a search for lower electronic states (149 atoms): 654 s on 16 vCPUs (AMD EPYC).", "r²SCAN+rVV10 force constants by finite differences in the DFT code (14 atoms): 895 s on 8 vCPUs (Intel Xeon)."]}